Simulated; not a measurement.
{"property": "core-level binding energies and their shifts (XPS)", "surface": "bare Ru(0001)", "species": "Hf(OEt)4 (tetraethoxohafnium), adsorbed whole. Its Hf is bonded to 1 Ru of the surface; 3 of its O are each bonded to 1 Ru of the surface.", "structure_from": "r²SCAN+rVV10 in our DFT code relaxed it, after a search with a learned potential. It's the lowest structure found in which the adsorbate stays whole, and its reactions, which may lead lower, weren't searched for. In that functional it lies at -3.40 eV from the clean slab and the free adsorbate.", "series": ["Core levels after adsorption of compounds of Hf on bare Ru(0001), changing the ligands", "Core levels after adsorption of Hf(OEt)4 on the close-packed faces of bare metals, changing the metal", "Core levels after adsorption of Hf(OEt)4 on the metals, nitrides and oxides that meet in selective deposition, changing the surface", "Core levels after adsorption of Hf(OEt)4 on Ru(0001), changing how the surface is ended"], "slab": "The slab was cut from the bulk crystal, with 4 atomic layers. The lowest 2 are held at the bulk's places. Its pattern was then repeated in a wider cell. Here its cell has 100 Ru, Hf, 8 C, 4 O and 20 H in all, on 1.57 nm², which makes 0.63 of the added species per nm².", "definition": "A binding energy is the energy that takes one electron out of that atom's core shell, with the other electrons relaxed and the nuclei held, as in the main line of an X-ray photoelectron spectrum (XPS). It counts from the Fermi level. For a shift from a gas, the clean face's work function is added. A shift is this line less the other, so that a positive one is a higher binding energy. Its initial-state part is the change in the depth of the shell's Kohn–Sham level without a hole, and its final-state part is the rest, which is negative where the hole is better screened. Satellites, multiplets and vibrations are left out.", "method": "Plane-wave PAW DFT in VASP 6.6.1, in r²SCAN, RPBE and PBEsol, all on that one structure, with a cutoff of 450 eV, real-space projectors, Gaussian smearing of 0.15 eV, a shifted 3×3 mesh, and the Coulomb kernel cut off across the vacuum. The PAW files are Ru, Hf_sv_GW, C, O and H. Each energy is the difference of two self-consistent total energies, with and without the hole (ΔSCF). The hole is spherical and has no spin, and the rest of the core is frozen. The runs have no spin. The electron goes to the Fermi level. Our own classical correction, for a charge and its mirror image with the calculated dipole, takes out the repulsion of the hole's periodic images. Charges are Bader's, from critic2, and count the hole's own. They're only a rough guide to a shift, since a hole makes its atom's basin swell, and the border between two atoms of one element moves easily. So a species' gain of Bader electrons overstates what the hole draws from the slab, most of all where its atom is bonded to the surface. A bond here is a distance within about 0.4 Å of the sum of two covalent radii.", "scale": "The calculation gives only differences, so each functional is made to match one measured line of each element, which no shift depends on: Hf 4f7/2 at 14.2 eV from the Fermi level in hafnium (as given by the X-Ray Data Booklet); O 1s at 539.9 eV in H2O gas (as given by Ozaki et al., 2016); C 1s at 290.84 eV in CH4 gas (as given by Wang and Chong, 2025); Ru 3d5/2 at 280 eV from the Fermi level in ruthenium (as given by the X-Ray Data Booklet).", "known_errors": "Our lab check was on faces of metals, clean and with atoms or small molecules. r²SCAN missed 19 measured shifts of the substrate's own top atoms by 0.07 eV on average, or 20% of their mean size (RPBE by 0.06 eV and PBEsol by 0.06 eV), and by 0.1 at most, and had the right sign in 15 of the 15 of 0.2 eV or more. It missed 34 binding energies by 0.20 eV on average, or 0.05% (RPBE by 0.26 eV and PBEsol by 0.27 eV), and by 0.7 at most. In a change of those from one species or surface to another it missed by 0.29 eV, or 23% of the changes' mean size. That met our own marks. It had no case like this one, with such a species on this sort of substrate, so these values' errors may be larger. A transition metal's own line in a compound is less sure: r²SCAN missed 6 measured shifts of Ti, Cr, Fe and Co between gases by 0.45 eV on average, or 18% (HSE06 by 0.30 eV). The scale of Hf is set in a metallic crystal, and carries over to other materials less well. On such scales r²SCAN's binding energies of gases were off from measurements by -0.1 to +0.1 eV for Sn, -1.2 to -0.3 eV for Ti, -1.1 to -0.3 eV for Cr, +0.3 to +0.4 eV for Fe and +0.2 to +0.9 eV for Co (at most 0.3%), and no other element was tested. A distance between such a line and another element's has that error too, and shifts between like compounds should be surer. On the molecules by which we chose the PAW files, r²SCAN's shifts differed on average from those of all-electron PySCF, whose whole core relaxes, by 0.04 eV for Hf (2%; 3 molecules; 0.25 eV in the final-state part alone), 0.03 eV for O (2%; 8 molecules; 0.05 eV in the final-state part alone), 0.05 eV for C (1%; 10 molecules; 0.03 eV in the final-state part alone) and 0.34 eV for Ru (5%; 3 molecules; 0.07 eV in the final-state part alone). In tests on Al, Cu or Ru, a line moved by 0.02 eV on average and 0.07 at most with the holes twice as far apart, at the same coverage (6 holes, in PBEsol); by 0.01 eV on average and 0.02 at most with a finer k-mesh (6 holes, in PBEsol); by 0.04 eV on average and 0.14 at most with a cutoff of 600 eV and exact projectors (6 holes, in r²SCAN). At the top of a tall species the holes' distance moved one by 0.11 eV. No thicker slab of a metal was tested. No shift of a surface species from a free molecule was checked against measurements, and such a one also has the error of the face's vacuum level. The lines are for this coverage, and include the field of the species in the other cells. In three PBEsol tests outside metals, a quarter of the coverage moved a line by 0.14 to 0.37 eV, or 14 to 27% of the species' change to the vacuum level. A line also depends on its structure: bonds 0.02 Å shorter moved one molecule's Hf 4f by 0.22 eV.", "substrate": {"about": "Its own lines are of a hole in a supercell of 96 atoms of the bulk crystal, at the slab's calculated lattice. The scales' crystals have lattices of their own, so even a pure metal's line can differ a little from the one that sets its scale.", "binding_energy_eV": {"Ru 3d5/2": {"r²SCAN": 279.99, "RPBE": 280.0, "PBEsol": 279.99}}, "clean_face's_work_function_eV": {"r²SCAN": 5.05, "RPBE": 4.87, "PBEsol": 5.17}, "work_function_with_the_species_in_r²SCAN_eV": 3.94}, "lines": [{"line": "Hf 4f7/2", "atom": "Hf1", "which_is": "Hf in Hf(OEt)4, bonded to 4 O, and to Ru of the surface", "atoms_like_it_with_itself": 1, "bond_lengths_ang": {"O": [1.92, 2.06, 2.1, 2.12], "surface Ru": [2.61]}, "height_over_the_clean_face's_outermost_heavy_atom_ang": 2.3, "binding_energy_eV": {"r²SCAN": 15.23, "RPBE": 15.13, "PBEsol": 15.01}, "shifts": [{"from": "free Hf(OEt)4's Hf bonded to 4 O", "eV": {"r²SCAN": -1.07, "RPBE": -1.07, "PBEsol": -0.84}, "initial-state_part_in_r²SCAN_eV": 1.59, "final-state_part_in_r²SCAN_eV": -2.66}], "in_r²SCAN": {"bader_charge_without_and_with_the_hole_e": [2.31, 2.16], "species'_gain_of_bader_electrons_with_the_hole": 0.96, "correction_for_the_hole's_images_already_included_eV": -0.01}}, {"line": "O 1s", "atom": "O2", "which_is": "O in Hf(OEt)4, bonded to C and Hf, and to Ru of the surface", "atoms_like_it_with_itself": 3, "bond_lengths_ang": {"C": [1.42], "Hf": [2.1], "surface Ru": [2.13]}, "height_over_the_clean_face's_outermost_heavy_atom_ang": 2.2, "binding_energy_eV": {"r²SCAN": 530.98, "RPBE": 530.98, "PBEsol": 531.13}, "shifts": [{"from": "free Hf(OEt)4's O bonded to C and Hf (the mean of 4 such atoms, at 536.63 eV in r²SCAN, which lie from 536.56 to 536.74)", "eV": {"r²SCAN": -0.6, "RPBE": -0.65, "PBEsol": -0.44}, "initial-state_part_in_r²SCAN_eV": 1.9, "final-state_part_in_r²SCAN_eV": -2.5}], "in_r²SCAN": {"bader_charge_without_and_with_the_hole_e": [-1.18, -0.74], "species'_gain_of_bader_electrons_with_the_hole": 0.54, "range_of_the_like_atoms'_initial-state_shifts_from_this_one_eV": [-0.01, 0.28], "correction_for_the_hole's_images_already_included_eV": -0.01}}, {"line": "C 1s", "atom": "C3", "which_is": "C in Hf(OEt)4, bonded to 2 H, O and C", "atoms_like_it_with_itself": 4, "bond_lengths_ang": {"H": [1.1, 1.1], "O": [1.42], "C": [1.51]}, "height_over_the_clean_face's_outermost_heavy_atom_ang": 3.1, "binding_energy_eV": {"r²SCAN": 285.83, "RPBE": 285.79, "PBEsol": 285.74}, "shifts": [{"from": "free Hf(OEt)4's C bonded to 2 H, O and C", "eV": {"r²SCAN": -0.97, "RPBE": -1.08, "PBEsol": -0.93}, "initial-state_part_in_r²SCAN_eV": 1.26, "final-state_part_in_r²SCAN_eV": -2.23}], "in_r²SCAN": {"bader_charge_without_and_with_the_hole_e": [0.47, -0.56], "species'_gain_of_bader_electrons_with_the_hole": 0.48, "range_of_the_like_atoms'_initial-state_shifts_from_this_one_eV": [-0.08, 0.35], "correction_for_the_hole's_images_already_included_eV": -0.03}}, {"line": "O 1s", "atom": "O4", "which_is": "O in Hf(OEt)4, bonded to C and Hf", "atoms_like_it_with_itself": 1, "bond_lengths_ang": {"C": [1.41], "Hf": [1.92]}, "height_over_the_clean_face's_outermost_heavy_atom_ang": 3.9, "binding_energy_eV": {"r²SCAN": 531.14, "RPBE": 531.13, "PBEsol": 531.23}, "shifts": [{"from": "free Hf(OEt)4's O bonded to C and Hf (the mean of 4 such atoms, at 536.63 eV in r²SCAN, which lie from 536.56 to 536.74)", "eV": {"r²SCAN": -0.43, "RPBE": -0.51, "PBEsol": -0.34}, "initial-state_part_in_r²SCAN_eV": 1.39, "final-state_part_in_r²SCAN_eV": -1.82}], "in_r²SCAN": {"bader_charge_without_and_with_the_hole_e": [-1.23, -0.71], "species'_gain_of_bader_electrons_with_the_hole": 0.6, "correction_for_the_hole's_images_already_included_eV": -0.07}}, {"line": "C 1s", "atom": "C5", "which_is": "C in Hf(OEt)4, bonded to 3 H and C", "atoms_like_it_with_itself": 4, "bond_lengths_ang": {"H": [1.09, 1.09, 1.1], "C": [1.51]}, "height_over_the_clean_face's_outermost_heavy_atom_ang": 3.3, "binding_energy_eV": {"r²SCAN": 284.38, "RPBE": 284.41, "PBEsol": 284.29}, "shifts": [{"from": "free Hf(OEt)4's C bonded to 3 H and C", "eV": {"r²SCAN": -0.95, "RPBE": -1.06, "PBEsol": -0.93}, "initial-state_part_in_r²SCAN_eV": 1.24, "final-state_part_in_r²SCAN_eV": -2.19}], "in_r²SCAN": {"bader_charge_without_and_with_the_hole_e": [-0.02, -1.09], "species'_gain_of_bader_electrons_with_the_hole": 0.43, "range_of_the_like_atoms'_initial-state_shifts_from_this_one_eV": [-0.29, 0.34], "correction_for_the_hole's_images_already_included_eV": -0.04}}, {"line": "Ru 3d5/2", "atom": "Ru6", "which_is": "surface Ru bonded to 9 Ru, and to O of the species", "atoms_like_it_with_itself": 3, "bond_lengths_ang": {"Ru": "2.62 to 2.76", "species O": [2.15]}, "height_over_the_clean_face's_outermost_heavy_atom_ang": 0.1, "binding_energy_eV": {"r²SCAN": 279.86, "RPBE": 279.86, "PBEsol": 279.89}, "shifts": [{"from": "the substrate's own line", "eV": {"r²SCAN": -0.14, "RPBE": -0.14, "PBEsol": -0.1}, "initial-state_part_in_r²SCAN_eV": -0.06, "final-state_part_in_r²SCAN_eV": -0.08}], "in_r²SCAN": {"bader_charge_without_and_with_the_hole_e": [0.16, -0.13], "range_of_the_like_atoms'_initial-state_shifts_from_this_one_eV": [-0.07, 0.0], "correction_for_the_hole's_images_already_included_eV": 0.0}}, {"line": "Ru 3d5/2", "atom": "Ru7", "which_is": "surface Ru bonded to 9 Ru, and to Hf of the species", "atoms_like_it_with_itself": 1, "bond_lengths_ang": {"Ru": "2.54 to 2.88", "species Hf": [2.61]}, "height_over_the_clean_face's_outermost_heavy_atom_ang": -0.1, "binding_energy_eV": {"r²SCAN": 279.48, "RPBE": 279.5, "PBEsol": 279.5}, "shifts": [{"from": "the substrate's own line", "eV": {"r²SCAN": -0.51, "RPBE": -0.5, "PBEsol": -0.5}, "initial-state_part_in_r²SCAN_eV": -0.56, "final-state_part_in_r²SCAN_eV": 0.05}], "in_r²SCAN": {"bader_charge_without_and_with_the_hole_e": [-0.38, -0.64], "correction_for_the_hole's_images_already_included_eV": 0.0}}], "agreement_of_the_functionals": {"shifts_whose_sign_they_agree_on": 7, "shifts_whose_sign_they_disagree_on": 0, "their_mean_span": "0.13 eV, or 20% of the shifts' mean size"}, "clean_face's_top_atoms'_binding_energies_in_r²SCAN_eV": ["Ru bonded to 9 Ru, 0.0 Å deep: 279.65", "Ru bonded to 12 Ru, 2.0 Å deep: 280.16"], "structure": {"about": "In Å, with z along the outward normal. The atoms with lines are numbered, and the rest of the species and the slab's nearest atoms follow.", "cell_ang": [[13.485, 0.0, 0.0], [-6.743, 11.678, 0.0], [0.0, 0.0, 22.0]], "atoms": ["Hf1 0.00 0.00 0.00", "O2 -0.20 -2.09 -0.15", "C3 0.07 3.18 0.73", "O4 1.10 0.04 1.57", "C5 -1.34 -3.90 1.00", "Ru6 -0.41 2.35 -2.25", "Ru7 1.01 0.01 -2.41", "C -1.13 4.05 1.06", "O -0.28 2.09 -0.12", "H -0.83 4.89 1.68", "H -1.57 4.45 0.14", "H -1.90 3.48 1.58", "H 0.85 3.78 0.23", "H 0.51 2.77 1.64", "C 3.51 -0.08 1.55", "C 2.25 0.03 2.38", "H 3.59 0.76 0.85", "H 3.50 -1.00 0.96", "H 4.40 -0.09 2.18", "H 2.27 0.96 2.97", "H 2.18 -0.80 3.09", "C -2.91 0.64 1.95", "C -3.06 0.73 0.45", "O -2.05 -0.02 -0.20", "H -2.97 -0.40 2.28", "H -1.94 1.04 2.27", "H -3.69 1.21 2.45", "H -3.01 1.78 0.11", "H -4.04 0.33 0.14", "C -0.03 -3.19 0.72", "H -2.07 -3.21 1.42", "H -1.76 -4.31 0.08", "H -1.19 -4.73 1.69", "H 0.42 -2.82 1.65", "H 0.69 -3.89 0.27", "Ru -0.39 -2.32 -2.26", "Ru -1.87 0.01 -2.32", "Ru -1.79 -4.67 -2.34", "Ru -1.79 4.71 -2.33", "Ru 0.92 -1.55 -4.41", "Ru 2.28 0.81 -4.45", "Ru -3.16 2.38 -2.35", "Ru -4.52 0.02 -2.36", "Ru -0.44 0.80 -4.39", "Ru 0.92 3.13 -4.38", "Ru 3.63 0.02 -2.34", "Ru -1.77 3.13 -4.37", "Ru 2.30 -2.31 -2.35", "Ru 2.30 2.35 -2.36", "Ru 0.94 4.70 -2.34", "Ru 0.94 -4.67 -2.34", "Ru -3.16 -2.34 -2.35"]}, "run_times": ["the ground state of a slab in VASP, in PBEsol and then RPBE and then r²SCAN (133 atoms): 8,572 s on 16 vCPUs (AMD EPYC).", "a core hole of a slab in VASP, in PBEsol and then RPBE and then r²SCAN, 7 runs (133 atoms): 4,165 to 6,687 s each on 16 vCPUs (AMD EPYC, Intel Xeon)."]}